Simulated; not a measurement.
{"formula": "Ag5NpS5", "space_group": "C2/m", "property": "magnetic ground state among collinear orders", "method": {"name": "r²SCAN", "program": "dft", "known_error": "On compounds of Ce, Yb and the actinides in our tests, it told rightly whether a magnet has a net moment or is an antiferromagnet in 29 of 41, and gave moments to 30 of 43 that have no magnetic order."}, "notes": ["The moments are spins alone, and a site's is that within a sphere whose radius is about 0.4 of its atom's shortest bond.", "A label such as S3 counts that element's sites, in the structure's order.", "The values with spin–orbit coupling rest on a further run, with no atom moved and the spins started along c. All the others leave it out. A small change in an actinide's spin doesn't show that the coupling matters little.", "A partly filled 5f shell has several states in r²SCAN, and a calculation can end in one that is up to 0.1 eV per atom above the lowest, with another gap and another ranking of the magnetic orders.", "The moments on neptunium are the spins alone, without the orbital moment, which opposes the spin and is usually as large or larger. The real moments on neptunium, and their order, may be quite different, or they may vanish.", "r²SCAN can give a metal moments that are too large, or that the real one lacks, and can choose the wrong order."], "caution": "Some of these results are doubtful; see the notes after them.", "values": {"magnetic_order": "antiferromagnetic", "kind_of_order_is_decided_in_this_method": false, "net_moment_μB_per_formula_unit": 0.0, "site_moments_μB": {"Np": [2.94, -2.94], "S3": [0.04, -0.04]}, "with_spin_orbit": {"sizes_of_spin_moments_μB": {"Np": 2.77}}, "without_it_on_the_same_k_points": {"sizes_of_spin_moments_μB": {"Np": 2.94}}, "list_of_orders": [{"order": "the ground state's order (spins opposed in all of the Np–Np pairs at 5.33 Å, half at 6.61 Å and half at 7.88 Å)", "energy_meV_per_magnetic_atom": -1.7}, {"order": "parallel spins", "energy_meV_per_magnetic_atom": 0}, {"order": "spins opposed in none of the Np–Np pairs at 5.33 Å, none at 6.61 Å and all at 7.88 Å", "energy_meV_per_magnetic_atom": 0.4}, {"order": "spins opposed in none of the Np–Np pairs at 5.33 Å, all at 6.61 Å and all at 7.88 Å", "energy_meV_per_magnetic_atom": 1.3}]}, "structure": {"cell": {"a": 12.097, "b": 5.33, "c": 8.527, "beta": 121.72}, "sites": [["Ag", "2a", 0, 0, 0], ["Ag", "4i", 0.2918, 0, 0.1649], ["Ag", "4i", 0.3691, 0, 0.6694], ["Np", "2c", 0, 0, 0.5], ["S", "2d", 0, 0.5, 0.5], ["S", "4i", 0.1298, 0, 0.3241], ["S", "4i", 0.2358, 0, 0.8269]], "relaxed_in": "r²SCAN", "starting_structure": "a calculated one from the Alexandria database"}, "ground_state": {"method": "r²SCAN", "program": "dft", "energy_above_hull_meV_per_atom": 48}, "notes_on_the_results": {"notes": ["By their coarse meshes of k-points, the list's energies can be several meV off.", "The crystal's relaxation moved far from the starting structure.", "The magnetic order is undecided, since the lowest states are too close to rank with confidence. One of them has a net moment of 2.9 μB per formula unit, and the values are for another. Spins are opposed in all of the Np–Np pairs at 5.33 Å and in half at 6.61 Å. The spins form alternating (110) layers, 4.7 Å apart. The pairs that S bridges at over 140° are Np–S–Np at 5.33 Å (180°), all opposed.", "This is the lowest state found from ten collinear starts. The list's distances and energies, per Np, are from rougher runs with fewer k-points, on the structure relaxed from parallel spins. With the full k-points, and relaxed only where that promised a gain, this state lies 0.8 meV per Np below parallel spins. Relaxing this order promised next to no gain, so its structure is the one to which the parallel start relaxed. The list leaves out further states, from +3.6 up.", "The ground state's Fermi level lies about 0.6 eV below a gap of about 0.3 eV, with 2 holes between them for every 22 atoms. r²SCAN puts the filled 5f levels of neptunium too high and the empty ones too low, which can close a gap."]}}